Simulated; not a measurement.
{"formula": "Rb2CoNp3O12", "space_group": "R-3m", "property": "magnetic ground state among collinear orders", "method": {"name": "r²SCAN", "program": "dft", "known_error": "On compounds of Ce, Yb and the actinides in our tests, it told rightly whether a magnet has a net moment or is an antiferromagnet in 29 of 41, and gave moments to 30 of 43 that have no magnetic order."}, "notes": ["The moments are spins alone, and a site's is that within a sphere whose radius is about 0.4 of its atom's shortest bond.", "A label such as O1 counts that element's sites, in the structure's order.", "The values with spin–orbit coupling rest on a further run, with no atom moved and the spins started along c. All the others leave it out. A small change in an actinide's spin doesn't show that the coupling matters little.", "A partly filled 5f shell has several states in r²SCAN, and a calculation can end in one that is up to 0.1 eV per atom above the lowest, with another gap and another ranking of the magnetic orders.", "The moments on neptunium are the spins alone, without the orbital moment, which opposes the spin and is usually as large or larger. The real moments on neptunium, and their order, may be quite different, or they may vanish.", "The fillings of the 5f orbitals in these states weren't compared, so some of the difference between them may not be a coupling of the spins.", "r²SCAN puts the filled 5f levels of neptunium too high and the empty ones too low, so the real gap may be much wider than r²SCAN's, as it was by 1.5 to 2 eV in our tests of three dioxides.", "The ground state's two gaps alone don't show whether spin–orbit coupling has inverted the bands.", "With spin–orbit coupling a gap in r²SCAN is usually too narrow, unless the bands are inverted, so it needn't be nearer the real one than the gap without."], "caution": "Some of these results are doubtful; see the notes after them.", "structure": {"cell": {"a": 7.762, "c": 16.996}, "sites": [["Rb", "6c", 0, 0, 0.3695], ["Co", "3a", 0, 0, 0], ["Np", "9d", 0.5, 0, 0.5], ["O", "18h", 0.1161, 0.8839, 0.9388], ["O", "18h", 0.1289, 0.8711, 0.2]], "relaxed_in": "r²SCAN", "starting_structure": "a calculated one from the Alexandria database"}, "values": {"magnetic_order": "ferromagnetic", "net_moment_μB_per_formula_unit": 2.0, "magnetisation_T": 0.079, "site_moments_μB": {"Co": -0.05, "Np": [0.94, -0.01], "O1": [0.0, -0.04], "O2": [-0.03, -0.07]}, "with_spin_orbit": {"sizes_of_spin_moments_μB": {"Np": {"from": 0.0, "to": 0.87}}, "net_spin_moment_μB_per_formula_unit": 1.89}, "without_it_on_the_same_k_points": {"sizes_of_spin_moments_μB": {"Np": {"from": 0.01, "to": 0.94}}, "net_spin_moment_μB_per_formula_unit": 2.0}}, "ground_state": {"method": "r²SCAN", "program": "dft", "energy_above_hull_meV_per_atom": 62}, "notes_on_the_results": {"notes": ["By their coarse meshes of k-points, the list's energies can be several meV off.", "This is the lowest state found from 11 collinear starts. The list's distances and energies, per magnetic atom, are from rougher runs with fewer k-points, on the structure relaxed from parallel spins. With the full k-points, and relaxed only where that promised a gain, the best other state lies 92 meV per magnetic atom higher. The list leaves out further states, from +2.7 up. In the list, the states at 0, +0.2 and +1.1 are metals. The atoms that count as magnetic here are 2/3 of the Np.", "In its magnetic order, a distortion strains the crystal by up to 0.6% and shifts atoms by up to 0.07 Å, which is averaged out in the structure that is given. Before that averaging, 2/3 of Np has 6 O (2 at 1.91, 2 at 2.11 and 2 at 2.17 Å) and 1/3 has 6 O (2 at 1.92 and 4 at 2.06 Å)."]}}